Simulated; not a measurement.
{"formula": "Pt2Se3S", "space_group": "P-3m1", "property": "one free layer's structure and bands, and the energy to peel it off the crystal", "method": {"name": "r²SCAN+rVV10, with HSE06 for the gap that is marked so", "program": "dft", "known_error": "In our tests its exfoliation energies lay within the wide scatter of measurements for three crystals and 35% under the one measurement for a fourth, the gaps of 11 monolayers were on average a fifth narrower than tunnelling spectra give on a substrate (which itself narrows them), and the ionisation energies of three dichalcogenides were within 0.15 eV of the usual values on a substrate, so that with the narrow gaps their affinities came out 0.4 to 0.6 eV too large, while wide-gap BN's ionisation energy was 1.5 eV too small. Those tests were all without HSE06."}, "notes": ["The layer's other figures leave out spin–orbit coupling.", "The shortest contact between the crystal's layers is Se–Se.", "The layer was relaxed with about 14 Å of vacuum between its images, keeping its symmetry, and wasn't tested for distortions or unstable vibrations. Its cell is converged to about 0.3% by its stress, with any steps made between relaxations in fixed cells.", "The space group and the ground state are the bulk crystal's, as are the sizes of the errors in the later notes, though their warnings about the method hold for the layer too."], "caution": "Some of these results are doubtful; see the notes after them.", "structure": {"free_layer": {"layer_group_in_its_standard_setting": "p-3m1", "cell": {"a": 7.278, "b": 7.278, "gamma": 120.0}, "columns": ["element", "x", "y", "height_Å"], "atoms": [["Pt", 0.0, 0.0, 0.0], ["Pt", 0.0, 0.5, 0.0], ["Pt", 0.5, 0.0, 0.0], ["Pt", 0.5, 0.5, 0.0], ["Se", 0.1659, 0.3317, -1.362], ["Se", 0.1659, 0.8341, -1.362], ["Se", 0.6683, 0.8341, -1.362], ["Se", 0.3317, 0.1659, 1.362], ["Se", 0.8341, 0.1659, 1.362], ["Se", 0.8341, 0.6683, 1.362], ["S", 0.6667, 0.3333, -1.144], ["S", 0.3333, 0.6667, 1.144]], "relaxed_in": "r²SCAN+rVV10"}, "bulk_crystal": {"cell": {"a": 7.353, "c": 5.3}, "sites": [["Pt", "1a", 0, 0, 0], ["Pt", "3e", 0.5, 0, 0], ["Se", "6i", 0.166, 0.834, 0.2529], ["S", "2d", "1/3", "2/3", 0.7886]], "relaxed_in": "r²SCAN+rVV10", "starting_structure": "a calculated one from the Alexandria database"}}, "values": {"exfoliation_energy_meV_per_Å2": 21.9, "exfoliation_energy_meV_per_atom": 85, "layer_band_gap_eV": 1.65, "layer_gap_is_direct": false, "layer_least_direct_gap_eV": 1.84, "layer_valence_top_at": "a point 0.3 of the way from Γ to M", "layer_conduction_bottom_at": "M", "layer_band_gap_hse06_eV": 2.04, "layer_band_gap_with_spin_orbit_eV": 1.51, "layer_ionisation_energy_eV": 6.09, "layer_electron_affinity_eV": 4.44, "layer_magnetic_order": "none", "layer_thickness_between_outermost_nuclei_Å": 2.72, "layer_strain_when_freed_percent": -1.0, "layer_spacing_in_the_crystal_Å": 5.3, "shortest_contact_between_layers_Å": 3.37}, "ground_state": {"method": "r²SCAN+rVV10", "program": "dft", "energy_above_hull_meV_per_atom": 4, "magnetic_order": "none"}, "notes_on_the_results": {"notes": ["Where the edges lie is less sure than the gap, since other valleys may come close.", "In HSE06, by the DFT code, at the same positions and without spin–orbit coupling, the layer's gap is 2.04 eV, indirect by 0.29 eV. The crystal's gap in HSE06 is 0.33 eV.", "In the DFT code's r²SCAN+rVV10, the layer's gap is 1.51 eV with spin–orbit coupling and 1.65 eV without.", "The remaining notes are on the crystal's structure and ground state.", "In r²SCAN+rVV10, a gap as narrow as this crystal's is often half the real one, or less."]}, "run_times": {"this_property": ["r²SCAN+rVV10 single point, 8 runs (12 atoms, 832 k-points): 14 to 48 s each on 16 vCPUs (AMD EPYC), summing to 4.4 min.", "r²SCAN+rVV10 single point, 3 runs (12 atoms, cell with vacuum): from 12 s (9 k-points) to 25 s (64 k-points) on 4 vCPUs (AMD EPYC), summing to 52 s.", "r²SCAN+rVV10 relaxation in a fixed cell, 3 runs (12 atoms, 64 k-points, cell with vacuum, 4 steps): 11 to 13 s each on 16 vCPUs (AMD EPYC), summing to 35 s.", "r²SCAN+rVV10 single point with band energies, 4 runs (12 atoms, 16 k-points, cell with vacuum): from 10 s (bands at 14 k-points) to 15 s (bands at 27 k-points) on 16 vCPUs (AMD EPYC), summing to 53 s.", "r²SCAN+rVV10 single point with band energies, 4 runs (12 atoms, 16 k-points, bands at 11 k-points, cell with vacuum): 23 to 27 s each on 4 vCPUs (AMD EPYC), summing to 99 s.", "HSE06 single point with band energies (12 atoms, 36 k-points, bands at 4 k-points, cell with vacuum): 49 s on 32 vCPUs (AMD EPYC).", "HSE06 single point with band energies, 3 runs (12 atoms, 80 k-points): from 48 s (bands at 5 k-points) to 73 s (bands at 14 k-points) on 16 vCPUs (AMD EPYC), summing to 2.9 min.", "HSE06 single point (12 atoms, 80 k-points): 53 s on 16 vCPUs (AMD EPYC).", "r²SCAN+rVV10+SOC single point with band energies, 2 runs (12 atoms, 9 k-points, cell with vacuum): 15 s (with a search for the band edges over many further k-points) and 19 s (bands at 11 k-points) on 16 vCPUs (AMD EPYC).", "Together these used 3.3 vCPU-hours."]}}